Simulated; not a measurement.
{"formula": "Fe4Rh5Pt", "space_group": "P4/mmm", "property": "electric field gradients and quadrupole couplings", "method": {"name": "r²SCAN", "program": "dft", "known_error": "These runs use the DFT code's usual PAW data, as the ground state did."}, "notes": ["The gradients are for atoms at rest. Vzz is the tensor's principal value of largest size. A site's number counts its element's sites in the structure's order.", "Spin–orbit coupling is left out, which can move the gradients at and beside Pt. In our tests it moved some heavy elements' by next to nothing, and Bi's in Bi₂Se₃ by over half.", "We haven't compared a gradient at Pt with measurement, so the known error doesn't cover it.", "The gradients are those of the magnetic state, whose order, uneven filling of the orbitals or slight distortion can give a site a gradient or an asymmetry that the structure's symmetry forbids. Where it makes a site's atoms differ, the largest is given.", "The remaining notes are on the crystal's structure and ground state.", "r²SCAN puts the magnetic metals Cr, Fe and Co too low in energy beside many of their compounds, so one that has been made can seem unstable, most of all where that element is among its competing phases.", "The magnetic orders were compared without spin–orbit coupling, which is strong on Rh, and can change which is lowest.", "r²SCAN can give a metal moments that are too large, or that the real one lacks, and can choose the wrong order."], "caution": "The crystal's structure or ground state is in some doubt; see the notes after the results.", "structure": {"cell": {"a": 2.969, "c": 15.566}, "sites": [["Fe", "2g", 0, 0, 0.0976], ["Fe", "2g", 0, 0, 0.2932], ["Rh", "1c", 0.5, 0.5, 0], ["Rh", "2h", 0.5, 0.5, 0.1929], ["Rh", "2h", 0.5, 0.5, 0.3815], ["Pt", "1b", 0, 0, 0.5]], "relaxed_in": "r²SCAN", "starting_structure": "a calculated one from the Alexandria database"}, "values": {"sites": {"Fe1": {"Vzz_1e21_V_per_m2": -0.04, "asymmetry": 0.0}, "Fe2": {"Vzz_1e21_V_per_m2": 2.45, "asymmetry": 0.0}, "Rh1": {"Vzz_1e21_V_per_m2": 0.46, "asymmetry": 0.0}, "Rh2": {"Vzz_1e21_V_per_m2": 1.12, "asymmetry": 0.0}, "Rh3": {"Vzz_1e21_V_per_m2": 0.42, "asymmetry": 0.0}, "Pt": {"Vzz_1e21_V_per_m2": -3.25, "asymmetry": 0.0, "Vzz_axis": "along c"}}}, "ground_state": {"method": "r²SCAN", "program": "dft", "energy_above_hull_meV_per_atom": 41, "magnetic_order": "ferromagnetic"}, "notes_on_the_results": {"notes": ["By Löwdin's projections in the DFT code, Pt's d orbitals hold 9.01 electrons, and dxy + dx²−y² − (dxz + dyz)/2 − dz² is −0.07, with z along the axis of Vzz. These counts move charge from anions to cations, so they compare only between sites with like neighbours, and to about 0.03 electron. A positive imbalance makes Vzz more positive, but uneven p orbitals, which aren't counted, often outweigh it.", "The gradient at Pt is what is left of large parts that cancel.", "At Fe1, Fe2, Rh1, Rh2 and Rh3, a coarser mesh of k-points may change the gradient by up to a quarter, or by 0.04 × 10²¹ V/m² where it is small.", "The remaining notes are on the crystal's structure and ground state.", "The crystal's relaxation moved far from the starting structure."]}, "run_times": {"this_property": ["r²SCAN single point with electric field gradients (10 atoms, 2,904 k-points, spin-polarised): 59 s on 16 vCPUs (Intel Xeon).", "r²SCAN single point with electric field gradients on a coarser k-mesh as a check (10 atoms, 1,350 k-points, spin-polarised): 2.0 min on 4 vCPUs (Intel Xeon).", "r²SCAN single point (10 atoms, 676 k-points, spin-polarised): 37 s on 16 vCPUs (Intel Xeon).", "Together these used 34 vCPU-minutes."]}}